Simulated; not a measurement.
{"series": "C on the Si site of 4H-SiC in a stack of SiO₂ on the polar faces of 4H-SiC, by its depth at interface 1, the Si face, (0001), of 4H-SiC under SiO₂", "what_changes": "its depth, and with it the local bonds and strain, and the potential of any built-in field, which in a glass is an accident of this small cell", "about": "These values are gathered from the members' own records, and the series may have further members that aren't given here. A pair of members is compared in the methods that have both. The methods disagree on it if two put it in opposite orders, each by more than any stated margin, and it's otherwise too close to tell if one is within that margin. Signs are counted likewise. A percentage is null where the mean size is within the margin. Agreement between methods doesn't show that they're right.", "quantities": [{"quantity": "the level +1/0, in eV over the valence edge of 4H-SiC", "methods_and_checks": ["Plane-wave PAW DFT, with waves that fade out about a cutoff of 510 eV and end at 561, the one k-point (¼, ¼, ¼) and 0.01 eV of Gaussian smearing. The meta-GGA r²SCAN and the screened hybrid HSE06 each relaxed all the atoms, at a fixed lattice. Each cell is a periodic stack of 200 to 350 atoms or so, and a charge's images are corrected for in a model of layered dielectrics. Each charge has the lowest form that a search found near that site with the charge kept at the defect. Where a level lies outside the stack's gap, one of its charges is only metastable, and may lie several eV over a form that gives its carrier to the bands. A layer's band edges are calculated apart, in the same functional on a k-mesh, and lined up by the potential at its inner atoms. They are the bulk material's, and lack a thin layer's confinement, though a monolayer's are those of the lone sheet. A crystal's have r²SCAN's shift from spin–orbit coupling, which nothing else has, and a glass's lie in the tails of its bands. Against 10 measured levels of dangling bonds at Si and SiC under SiO₂, HSE06 was 0.58 eV off on average (28% of the gap). That failed our check, as it did no better between like cases than predicting no change. On Si its +1/0 levels were on average 0.31 eV too low (28%), and its 0/−1 levels 0.13 eV too high (12%). On SiC those of a C adatom over a second-layer C, which may not be the measured centre, were 2.01 eV too high (62%). On the hollow site, which was tried afterwards, its +1/0 level was 0.43 eV too low (13%), and its 0/−1 level 0.92 eV too high (28%). Against 46 measured levels of main-group defects in bulk crystals, placed in the middle of such stacks' channels, HSE06 gave a value for 43, and was 0.13 eV off on average (7% of the gap). That missed our marks, but beat predicting no change between like cases. Against 24 measured levels of transition metals placed likewise, HSE06 was 0.18 eV off on average (13% of the gap). That passed our check. Against 9 measured levels in insulators, which are less surely assigned, HSE06 gave a value for 7, and was 0.54 eV off on average (8% of the insulator's calculated gap), mostly too low. That missed our marks, but beat predicting no change between like cases. Against 36 measured valence offsets at insulators, HSE06 was 0.73 eV off on average (36% of their size), mostly too low. That missed our marks, but beat predicting no change between like cases. HSE06's isotropic hyperfine couplings were a median of 22% from 9 measured ones. That missed our marks, but beat predicting no change between like cases."], "members": [{"member": "5.8 Å into the 4H-SiC from interface 1, the Si face, (0001), of 4H-SiC under SiO₂ (at Si119, which was bonded to four C)", "HSE06": -0.19, "HISS": 0.14, "TASK": -0.38, "r²SCAN": -0.37}, {"member": "3.2 Å into the 4H-SiC from interface 1, the Si face, (0001), of 4H-SiC under SiO₂ (at Si146, which was bonded to four C)", "HSE06": -0.34, "HISS": -0.03, "TASK": -0.44, "r²SCAN": -0.5}, {"member": "0.8 Å into the 4H-SiC from interface 1, the Si face, (0001), of 4H-SiC under SiO₂ (at Si177, which was bonded to three C and one O)", "note": "In HSE06 these two charges are never the lowest together. In HSE06 these atoms have left their sites in the clean stack, by up to 3.2 Å: in charge +2 and +1, C164 and O222. The energies and levels of such a charge include that rearrangement. A cell of twice the area moves HSE06's energy of charge −2 by +0.28 eV, so the values aren't converged to better than that.", "HSE06": 0.16, "HISS": 0.63, "TASK": 0.02, "r²SCAN": 0.0}], "agreement": {"margin": 0.05, "HISS against HSE06": {"on_each_member's_sign": {"agree": 1, "disagree": 1, "too_close_to_tell": 1}, "on_each_pair's_order": {"agree": 3, "disagree": 0}, "mean_difference": 0.37, "mean_absolute_difference_as_percent_of_the_mean_size": 160.9, "mean_absolute_difference_in_changes_between_members_as_percent_of_their_mean_size": 32.0}, "TASK against HSE06": {"on_each_member's_sign": {"agree": 2, "disagree": 0, "too_close_to_tell": 1}, "on_each_pair's_order": {"agree": 3, "disagree": 0}, "mean_difference": -0.143, "mean_absolute_difference_as_percent_of_the_mean_size": 62.3, "mean_absolute_difference_in_changes_between_members_as_percent_of_their_mean_size": 18.0}, "r²SCAN against HSE06": {"on_each_member's_sign": {"agree": 2, "disagree": 0, "too_close_to_tell": 1}, "on_each_pair's_order": {"agree": 3, "disagree": 0}, "mean_difference": -0.167, "mean_absolute_difference_as_percent_of_the_mean_size": 72.5, "mean_absolute_difference_in_changes_between_members_as_percent_of_their_mean_size": 4.0}}}, {"quantity": "the formation energy of charge +1, in eV, with atoms exchanged with their elements and the Fermi level at the valence edge of 4H-SiC", "methods_and_checks": ["Plane-wave PAW DFT, with waves that fade out about a cutoff of 510 eV and end at 561, the one k-point (¼, ¼, ¼) and 0.01 eV of Gaussian smearing. The meta-GGA r²SCAN and the screened hybrid HSE06 each relaxed all the atoms, at a fixed lattice. Each cell is a periodic stack of 200 to 350 atoms or so, and a charge's images are corrected for in a model of layered dielectrics. Each charge has the lowest form that a search found near that site with the charge kept at the defect. Where a level lies outside the stack's gap, one of its charges is only metastable, and may lie several eV over a form that gives its carrier to the bands. A layer's band edges are calculated apart, in the same functional on a k-mesh, and lined up by the potential at its inner atoms. They are the bulk material's, and lack a thin layer's confinement, though a monolayer's are those of the lone sheet. A crystal's have r²SCAN's shift from spin–orbit coupling, which nothing else has, and a glass's lie in the tails of its bands. Against 10 measured levels of dangling bonds at Si and SiC under SiO₂, HSE06 was 0.58 eV off on average (28% of the gap). That failed our check, as it did no better between like cases than predicting no change. On Si its +1/0 levels were on average 0.31 eV too low (28%), and its 0/−1 levels 0.13 eV too high (12%). On SiC those of a C adatom over a second-layer C, which may not be the measured centre, were 2.01 eV too high (62%). On the hollow site, which was tried afterwards, its +1/0 level was 0.43 eV too low (13%), and its 0/−1 level 0.92 eV too high (28%). Against 46 measured levels of main-group defects in bulk crystals, placed in the middle of such stacks' channels, HSE06 gave a value for 43, and was 0.13 eV off on average (7% of the gap). That missed our marks, but beat predicting no change between like cases. Against 24 measured levels of transition metals placed likewise, HSE06 was 0.18 eV off on average (13% of the gap). That passed our check. Against 9 measured levels in insulators, which are less surely assigned, HSE06 gave a value for 7, and was 0.54 eV off on average (8% of the insulator's calculated gap), mostly too low. That missed our marks, but beat predicting no change between like cases. Against 36 measured valence offsets at insulators, HSE06 was 0.73 eV off on average (36% of their size), mostly too low. That missed our marks, but beat predicting no change between like cases. HSE06's isotropic hyperfine couplings were a median of 22% from 9 measured ones. That missed our marks, but beat predicting no change between like cases."], "members": [{"member": "5.8 Å into the 4H-SiC from interface 1, the Si face, (0001), of 4H-SiC under SiO₂ (at Si119, which was bonded to four C)", "HSE06": 3.67, "HISS": 3.67, "r²SCAN": 3.92}, {"member": "3.2 Å into the 4H-SiC from interface 1, the Si face, (0001), of 4H-SiC under SiO₂ (at Si146, which was bonded to four C)", "HSE06": 4.49, "HISS": 4.54, "r²SCAN": 4.69}, {"member": "0.8 Å into the 4H-SiC from interface 1, the Si face, (0001), of 4H-SiC under SiO₂ (at Si177, which was bonded to three C and one O)", "note": "In HSE06 these atoms have left their sites in the clean stack, by up to 3.2 Å: in charge +2 and +1, C164 and O222. The energies and levels of such a charge include that rearrangement. A cell of twice the area moves HSE06's energy of charge −2 by +0.28 eV, so the values aren't converged to better than that.", "HSE06": 4.64, "HISS": 4.56, "r²SCAN": 4.91}], "agreement": {"margin": 0.05, "all methods": {"on_each_member's_sign": {"agree": 3, "disagree": 0}, "on_each_pair's_order": {"agree": 2, "disagree": 0, "too_close_to_tell": 1}}, "HISS against HSE06": {"on_each_member's_sign": {"agree": 3, "disagree": 0}, "on_each_pair's_order": {"agree": 2, "disagree": 0, "too_close_to_tell": 1}, "mean_difference": -0.01, "mean_absolute_difference_as_percent_of_the_mean_size": 1.0, "mean_absolute_difference_in_changes_between_members_as_percent_of_their_mean_size": 13.4}, "r²SCAN against HSE06": {"on_each_member's_sign": {"agree": 3, "disagree": 0}, "on_each_pair's_order": {"agree": 3, "disagree": 0}, "mean_difference": 0.24, "mean_absolute_difference_as_percent_of_the_mean_size": 5.6, "mean_absolute_difference_in_changes_between_members_as_percent_of_their_mean_size": 7.2}}}, {"quantity": "the formation energy of charge 0, in eV, with atoms exchanged with their elements", "methods_and_checks": ["Plane-wave PAW DFT, with waves that fade out about a cutoff of 510 eV and end at 561, the one k-point (¼, ¼, ¼) and 0.01 eV of Gaussian smearing. The meta-GGA r²SCAN and the screened hybrid HSE06 each relaxed all the atoms, at a fixed lattice. Each cell is a periodic stack of 200 to 350 atoms or so, and a charge's images are corrected for in a model of layered dielectrics. Each charge has the lowest form that a search found near that site with the charge kept at the defect. Where a level lies outside the stack's gap, one of its charges is only metastable, and may lie several eV over a form that gives its carrier to the bands. A layer's band edges are calculated apart, in the same functional on a k-mesh, and lined up by the potential at its inner atoms. They are the bulk material's, and lack a thin layer's confinement, though a monolayer's are those of the lone sheet. A crystal's have r²SCAN's shift from spin–orbit coupling, which nothing else has, and a glass's lie in the tails of its bands. Against 10 measured levels of dangling bonds at Si and SiC under SiO₂, HSE06 was 0.58 eV off on average (28% of the gap). That failed our check, as it did no better between like cases than predicting no change. On Si its +1/0 levels were on average 0.31 eV too low (28%), and its 0/−1 levels 0.13 eV too high (12%). On SiC those of a C adatom over a second-layer C, which may not be the measured centre, were 2.01 eV too high (62%). On the hollow site, which was tried afterwards, its +1/0 level was 0.43 eV too low (13%), and its 0/−1 level 0.92 eV too high (28%). Against 46 measured levels of main-group defects in bulk crystals, placed in the middle of such stacks' channels, HSE06 gave a value for 43, and was 0.13 eV off on average (7% of the gap). That missed our marks, but beat predicting no change between like cases. Against 24 measured levels of transition metals placed likewise, HSE06 was 0.18 eV off on average (13% of the gap). That passed our check. Against 9 measured levels in insulators, which are less surely assigned, HSE06 gave a value for 7, and was 0.54 eV off on average (8% of the insulator's calculated gap), mostly too low. That missed our marks, but beat predicting no change between like cases. Against 36 measured valence offsets at insulators, HSE06 was 0.73 eV off on average (36% of their size), mostly too low. That missed our marks, but beat predicting no change between like cases. HSE06's isotropic hyperfine couplings were a median of 22% from 9 measured ones. That missed our marks, but beat predicting no change between like cases."], "members": [{"member": "5.8 Å into the 4H-SiC from interface 1, the Si face, (0001), of 4H-SiC under SiO₂ (at Si119, which was bonded to four C)", "HSE06": 3.47, "HISS": 3.8, "r²SCAN": 3.55}, {"member": "3.2 Å into the 4H-SiC from interface 1, the Si face, (0001), of 4H-SiC under SiO₂ (at Si146, which was bonded to four C)", "HSE06": 4.15, "HISS": 4.51, "r²SCAN": 4.19}, {"member": "0.8 Å into the 4H-SiC from interface 1, the Si face, (0001), of 4H-SiC under SiO₂ (at Si177, which was bonded to three C and one O)", "note": "In HSE06 these atoms have left their sites in the clean stack, by up to 3.2 Å: in charge +2 and +1, C164 and O222. The energies and levels of such a charge include that rearrangement. A cell of twice the area moves HSE06's energy of charge −2 by +0.28 eV, so the values aren't converged to better than that.", "HSE06": 4.8, "HISS": 5.19, "r²SCAN": 4.91}], "agreement": {"margin": 0.05, "all methods": {"on_each_member's_sign": {"agree": 3, "disagree": 0}, "on_each_pair's_order": {"agree": 3, "disagree": 0}}, "HISS against HSE06": {"on_each_member's_sign": {"agree": 3, "disagree": 0}, "on_each_pair's_order": {"agree": 3, "disagree": 0}, "mean_difference": 0.36, "mean_absolute_difference_as_percent_of_the_mean_size": 8.7, "mean_absolute_difference_in_changes_between_members_as_percent_of_their_mean_size": 4.5}, "r²SCAN against HSE06": {"on_each_member's_sign": {"agree": 3, "disagree": 0}, "on_each_pair's_order": {"agree": 3, "disagree": 0}, "mean_difference": 0.0767, "mean_absolute_difference_as_percent_of_the_mean_size": 1.9, "mean_absolute_difference_in_changes_between_members_as_percent_of_their_mean_size": 5.3}}}, {"quantity": "the level 0/−1, in eV over the valence edge of 4H-SiC", "methods_and_checks": ["Plane-wave PAW DFT, with waves that fade out about a cutoff of 510 eV and end at 561, the one k-point (¼, ¼, ¼) and 0.01 eV of Gaussian smearing. The meta-GGA r²SCAN and the screened hybrid HSE06 each relaxed all the atoms, at a fixed lattice. Each cell is a periodic stack of 200 to 350 atoms or so, and a charge's images are corrected for in a model of layered dielectrics. Each charge has the lowest form that a search found near that site with the charge kept at the defect. Where a level lies outside the stack's gap, one of its charges is only metastable, and may lie several eV over a form that gives its carrier to the bands. A layer's band edges are calculated apart, in the same functional on a k-mesh, and lined up by the potential at its inner atoms. They are the bulk material's, and lack a thin layer's confinement, though a monolayer's are those of the lone sheet. A crystal's have r²SCAN's shift from spin–orbit coupling, which nothing else has, and a glass's lie in the tails of its bands. Against 10 measured levels of dangling bonds at Si and SiC under SiO₂, HSE06 was 0.58 eV off on average (28% of the gap). That failed our check, as it did no better between like cases than predicting no change. On Si its +1/0 levels were on average 0.31 eV too low (28%), and its 0/−1 levels 0.13 eV too high (12%). On SiC those of a C adatom over a second-layer C, which may not be the measured centre, were 2.01 eV too high (62%). On the hollow site, which was tried afterwards, its +1/0 level was 0.43 eV too low (13%), and its 0/−1 level 0.92 eV too high (28%). Against 46 measured levels of main-group defects in bulk crystals, placed in the middle of such stacks' channels, HSE06 gave a value for 43, and was 0.13 eV off on average (7% of the gap). That missed our marks, but beat predicting no change between like cases. Against 24 measured levels of transition metals placed likewise, HSE06 was 0.18 eV off on average (13% of the gap). That passed our check. Against 9 measured levels in insulators, which are less surely assigned, HSE06 gave a value for 7, and was 0.54 eV off on average (8% of the insulator's calculated gap), mostly too low. That missed our marks, but beat predicting no change between like cases. Against 36 measured valence offsets at insulators, HSE06 was 0.73 eV off on average (36% of their size), mostly too low. That missed our marks, but beat predicting no change between like cases. HSE06's isotropic hyperfine couplings were a median of 22% from 9 measured ones. That missed our marks, but beat predicting no change between like cases."], "members": [{"member": "3.2 Å into the 4H-SiC from interface 1, the Si face, (0001), of 4H-SiC under SiO₂ (at Si146, which was bonded to four C)", "HSE06": 3.4, "HISS": 3.76, "TASK": 2.87, "r²SCAN": 2.78}, {"member": "0.8 Å into the 4H-SiC from interface 1, the Si face, (0001), of 4H-SiC under SiO₂ (at Si177, which was bonded to three C and one O)", "note": "In HSE06 these two charges are never the lowest together. In HSE06 these atoms have left their sites in the clean stack, by up to 3.2 Å: in charge +2 and +1, C164 and O222. The energies and levels of such a charge include that rearrangement. A cell of twice the area moves HSE06's energy of charge −2 by +0.28 eV, so the values aren't converged to better than that.", "HSE06": 3.01, "HISS": 3.42, "TASK": 2.41, "r²SCAN": 2.37}], "agreement": {"margin": 0.05, "HISS against HSE06": {"on_each_member's_sign": {"agree": 2, "disagree": 0}, "on_each_pair's_order": {"agree": 1, "disagree": 0}, "mean_difference": 0.385, "mean_absolute_difference_as_percent_of_the_mean_size": 12.0, "mean_absolute_difference_in_changes_between_members_as_percent_of_their_mean_size": 12.8}, "TASK against HSE06": {"on_each_member's_sign": {"agree": 2, "disagree": 0}, "on_each_pair's_order": {"agree": 1, "disagree": 0}, "mean_difference": -0.565, "mean_absolute_difference_as_percent_of_the_mean_size": 17.6, "mean_absolute_difference_in_changes_between_members_as_percent_of_their_mean_size": 17.9}, "r²SCAN against HSE06": {"on_each_member's_sign": {"agree": 2, "disagree": 0}, "on_each_pair's_order": {"agree": 1, "disagree": 0}, "mean_difference": -0.63, "mean_absolute_difference_as_percent_of_the_mean_size": 19.7, "mean_absolute_difference_in_changes_between_members_as_percent_of_their_mean_size": 5.1}}}, {"quantity": "the formation energy of charge −1, in eV, with atoms exchanged with their elements and the Fermi level at the valence edge of 4H-SiC", "methods_and_checks": ["Plane-wave PAW DFT, with waves that fade out about a cutoff of 510 eV and end at 561, the one k-point (¼, ¼, ¼) and 0.01 eV of Gaussian smearing. The meta-GGA r²SCAN and the screened hybrid HSE06 each relaxed all the atoms, at a fixed lattice. Each cell is a periodic stack of 200 to 350 atoms or so, and a charge's images are corrected for in a model of layered dielectrics. Each charge has the lowest form that a search found near that site with the charge kept at the defect. Where a level lies outside the stack's gap, one of its charges is only metastable, and may lie several eV over a form that gives its carrier to the bands. A layer's band edges are calculated apart, in the same functional on a k-mesh, and lined up by the potential at its inner atoms. They are the bulk material's, and lack a thin layer's confinement, though a monolayer's are those of the lone sheet. A crystal's have r²SCAN's shift from spin–orbit coupling, which nothing else has, and a glass's lie in the tails of its bands. Against 10 measured levels of dangling bonds at Si and SiC under SiO₂, HSE06 was 0.58 eV off on average (28% of the gap). That failed our check, as it did no better between like cases than predicting no change. On Si its +1/0 levels were on average 0.31 eV too low (28%), and its 0/−1 levels 0.13 eV too high (12%). On SiC those of a C adatom over a second-layer C, which may not be the measured centre, were 2.01 eV too high (62%). On the hollow site, which was tried afterwards, its +1/0 level was 0.43 eV too low (13%), and its 0/−1 level 0.92 eV too high (28%). Against 46 measured levels of main-group defects in bulk crystals, placed in the middle of such stacks' channels, HSE06 gave a value for 43, and was 0.13 eV off on average (7% of the gap). That missed our marks, but beat predicting no change between like cases. Against 24 measured levels of transition metals placed likewise, HSE06 was 0.18 eV off on average (13% of the gap). That passed our check. Against 9 measured levels in insulators, which are less surely assigned, HSE06 gave a value for 7, and was 0.54 eV off on average (8% of the insulator's calculated gap), mostly too low. That missed our marks, but beat predicting no change between like cases. Against 36 measured valence offsets at insulators, HSE06 was 0.73 eV off on average (36% of their size), mostly too low. That missed our marks, but beat predicting no change between like cases. HSE06's isotropic hyperfine couplings were a median of 22% from 9 measured ones. That missed our marks, but beat predicting no change between like cases."], "members": [{"member": "3.2 Å into the 4H-SiC from interface 1, the Si face, (0001), of 4H-SiC under SiO₂ (at Si146, which was bonded to four C)", "HSE06": 7.55, "HISS": 8.27, "r²SCAN": 6.97}, {"member": "0.8 Å into the 4H-SiC from interface 1, the Si face, (0001), of 4H-SiC under SiO₂ (at Si177, which was bonded to three C and one O)", "note": "In HSE06 these atoms have left their sites in the clean stack, by up to 3.2 Å: in charge +2 and +1, C164 and O222. The energies and levels of such a charge include that rearrangement. A cell of twice the area moves HSE06's energy of charge −2 by +0.28 eV, so the values aren't converged to better than that.", "HSE06": 7.81, "HISS": 8.61, "r²SCAN": 7.28}], "agreement": {"margin": 0.05, "all methods": {"on_each_member's_sign": {"agree": 2, "disagree": 0}, "on_each_pair's_order": {"agree": 1, "disagree": 0}}, "HISS against HSE06": {"on_each_member's_sign": {"agree": 2, "disagree": 0}, "on_each_pair's_order": {"agree": 1, "disagree": 0}, "mean_difference": 0.76, "mean_absolute_difference_as_percent_of_the_mean_size": 9.9, "mean_absolute_difference_in_changes_between_members_as_percent_of_their_mean_size": 30.8}, "r²SCAN against HSE06": {"on_each_member's_sign": {"agree": 2, "disagree": 0}, "on_each_pair's_order": {"agree": 1, "disagree": 0}, "mean_difference": -0.555, "mean_absolute_difference_as_percent_of_the_mean_size": 7.2, "mean_absolute_difference_in_changes_between_members_as_percent_of_their_mean_size": 19.2}}}]}